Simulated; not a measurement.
{"formula": "TbSb2", "space_group": "Cmce", "property": "optical response and colour of a metal", "method": {"name": "r²SCAN+rVV10", "program": "our DFT code", "known_error": "In our tests on 21 metals, its reflectance near 633 nm missed the measured one by 4 percentage points in the median, but by 19 to 28 in copper, TiN and AuAl₂, and in an earlier test by 38 in VN."}, "notes": ["The spectrum is that of independent particles, without local fields or spin–orbit coupling. The free electrons' damping isn't calculated, but taken as 0.1 eV. The transitions between bands are smeared by 0.1 eV, and their lifetimes, which would smooth peaks and dips, are left out.", "A reflectance is a flat surface's at normal incidence, and the colour is that of its mirror reflection in daylight. They and ε are means over polarisations. The film is free-standing and has that mean ε, and the sunlight is AM1.5G. The sphere is far smaller than the wavelength, and a value for a range is a mean over photon energy. The dip is the lowest clear local minimum from 390 to 750 nm, and its place is only rough.", "The 4f electrons of Tb are held in the core, so every transition from or to them is missing.", "The lowest plasmon is taken as the first energy at which ε₁ rises through zero with an ε₂ under 2, or under 5 if that zero is sharp. The strongest peak of energy loss can lie far higher. Over 8 eV ε₁ often grazes zero, so the plasmon can be many eV wide, and another zero could have counted. Its energy hasn't been tested against measurement.", "The remaining notes are on the crystal's structure and ground state.", "Tb is calculated as trivalent, with its 4f electrons held in the core, so their moment and levels are left out. Its PAW file is pslibrary's, regenerated with an added f projector that was set by agreement with VASP.", "The ground state's values with spin–orbit coupling are our DFT code's without it, plus the changes that VASP finds in r²SCAN, since our DFT code can't add it with our PAW files that hold 4f electrons in the core."], "values": {"unscreened_plasma_energy_of_free_electrons_eV": 4.06, "least_unscreened_plasma_energy_over_polarisations_eV": 1.3, "polarisation_of_plasmon_and_onset": "along a", "lowest_plasmon_eV": 15.56, "interband_onset_eV": null, "reflectance_percent": {"450 nm": 41, "550 nm": 43, "633 nm": 48, "650 nm": 50}, "permittivity_at_633_nm": {"ε1": 2.5, "ε2": 13}, "dip_in_reflectance": {"wavelength_nm": 460, "reflectance_percent": 41}, "interband_ε2": {"0.5 eV": 47, "0.75 eV": 27, "1 eV": 24, "1.25 eV": 20, "1.5 eV": 15, "2 eV": 13, "3 eV": 15, "5 eV": 10}, "colour_CIELAB": {"L*": 72, "a*": 3, "b*": 2, "C*": 4}, "sunlight_absorbed_by_an_opaque_piece_percent": 45, "daylight_through_a_10_nm_film_percent": 34, "width_of_hyperbolic_range_eV": 0.51, "absorption_of_a_small_sphere_in_water_um2_per_um3": {"400 to 700 nm": 16, "700 to 1350 nm": 5.7}, "mean_interband_ε2_from_800_to_2500_nm": 24}, "structure": {"cell": {"a": 6.14, "b": 5.994, "c": 17.933}, "sites": [["Tb", "8f", 0, 0.1458, 0.1107], ["Sb", "8e", 0.25, 0.3775, 0.25], ["Sb", "8f", 0, 0.1408, 0.4368]], "relaxed_in": "r²SCAN+rVV10", "starting_structure": "a calculated one from the Materials Project"}, "ground_state": {"method": "r²SCAN+rVV10", "program": "our DFT code", "energy_above_hull_meV_per_atom": 28, "magnetic_order_without_4f_moments": "none"}, "notes_on_the_results": {"notes": ["The free electrons' plasma energy is 4.06 eV (5.5 along a, 4.2 along b and 1.3 along c). The plasmon is given for light polarised along a, where the crystal conducts best. That polarisation's ε₁ first rises through zero at 2.02 eV, but with an ε₂ of 9.4 that is too damped to count as a plasmon. The lowest zero that is sharp, or has little loss, is the plasmon at 15.56 eV.", "Up to 8 eV, the mean ε₂ of the transitions between bands has a local peak of 16 at 3.6 eV. For light polarised along a, the ε₂ of the transitions between bands is already over 1 at 0.3 eV, the lowest energy that is looked at, so no onset is given. A clear window, in which it stays under 1 just above the plasmon, is looked for only where the plasmon lies under 5 eV.", "At 633 nm, by axis, ε is −1.1 + 9.2i along a, −4.7 + 12i along b and 13 + 17i along c. Depending on the polarisation, it reflects 44% along a, 55% along b and 46% along c, a contrast of 11 points.", "The absorption of a small sphere of it in water has no strong, clear peak between 0.5 and 5 eV, but rises to 52 μm² per μm³ by 5 eV. The sphere's plasmon needs ε₁ near −3.5 and a small ε₂.", "From 0.45 eV to 0.96 eV the crystal is hyperbolic: ε₁ is negative for one polarisation and positive for another, and in both larger in size than ε₂. The loss matters least at 0.72 eV, where ε is −46 + 30i along a, −62 + 52i along b and 22 + 15i along c. Its lower end is set by the positive ε₁, and just beyond it ε is 17 + 17i along c. Its upper end is set by the negative ε₁, and just beyond it ε is −31 + 31i along b."]}, "run_times": {"this_property": ["Our DFT code, r²SCAN+rVV10 single point with independent-particle optics (12 atoms, 200 k-points, 110 empty bands): 40 min on 16 vCPUs (AMD EPYC)."]}}